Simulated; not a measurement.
{"subject": "Diffusion of one Pb adatom on Ni(100)", "series": ["Adatoms on Ni(100), in which the adatom changes", "Pb adatoms on metals' fcc (100) faces, in which the substrate's metal changes"], "substrate": "The cell has Ni₈₀ and one adatom, in 10.05 × 10.05 Å at 90°, and is 23.0 Å high. It was cut from the fcc crystal (a = 3.554 Å in RPBE), with close-packed rows along x, and its lowest 32 atoms are held. In RPBE the slab's moments of over 0.3 μB are all parallel. The clean slab was relaxed in each semilocal method, also from one random shake, which found nothing lower by over 0.02 eV. No other reconstruction was tried, whatever the real face does.", "method": {"RPBE": "Plane-wave PAW in the DFT code, with a cutoff of 420 eV (the middle of a smooth one), 3 × 3 k-points centred on Γ, Gaussian smearing of 0.15 eV extrapolated to zero, and a dipole correction. Spin is collinear, with a free moment. Each site and saddle is converged to 0.03 eV/Å on DFT's own forces, and each saddle's DFT curvature along its path is negative or nearly zero, unless a doubt says otherwise. Forces had an SCF tolerance of 1e-6 eV an atom, which is looser than the default. Each energy had the default, and the program's search for lower electronic states. In a magnetic slab that search keeps the order of the slab's moments.", "r²SCAN+rVV10": "Converged in the same way at its own lattice constant (-2.5%), with a cutoff of 510 eV. Its points began at RPBE's, and it had no search of its own for other sites or paths.", "search": "The learned potential PET-OMat-S v1.0.0, corrected to this case's 72 RPBE points, proposed the structures. From 5 unlike places it found 1 site and traced 1 path between sites, and 3 exchanges with one surface atom, of which DFT followed the lowest if it came within about 0.6 eV of the hops. Every energy here is DFT's, but which sites a saddle joins, and the stability of each point in other directions, rest on that corrected potential. An exchange that DFT didn't follow can still end far below the adatom's lowest site.", "left_out": "The energies have no zero-point or thermal part, and no spin–orbit coupling. The cell is neutral, and the surface has no defects but those named."}, "known_errors": ["Against 87 measured barriers on flat faces, mostly of metals, r²SCAN+rVV10's median error is 26% (0.08 eV), more often too high than too low, which misses our mark of 20%. Between cases that share an adatom or a substrate and differ by over 0.1 eV, it has the right order in 169 of 186 pairs, with a mean error of 47% of the mean difference. The measurements have errors too, and those of different laboratories sometimes differ severalfold. On the 67 that all three have, the median errors are 25% in r²SCAN+rVV10, 26% in PBEsol and 19% in RPBE.", "Against 26 measured adsorption energies of metal atoms, nearly all on metals, r²SCAN+rVV10's median error is 26% (0.53 eV; always guessing the measured median gives 15%), and it binds too strongly in 21. That misses our mark of 10%.", "A harder search from other starts, begun on another potential, was made for 24 random cases of this sort. It changed none of 31 barriers by over 0.03 eV, and 2 more had a value in only one of the searches. Rearranged structures are only met by chance, and it met one over 0.1 eV below the usual search's lowest in 1 of those cases. In one its lowest site was 1.6 eV (20%) higher.", "In 15 random cases on flat metals, two more layers with a finer k-mesh and more vacuum changed barriers by a mean of 0.01 eV (2% of their mean size) and at most 0.03 eV, and adsorption energies by a mean of 0.04 eV (1% or less of their mean size) and at most 0.14 eV. In 1 case the larger cell gave no barrier. In one more the two cells' lowest sites were unlike structures, 2.8 eV apart.", "In 11 random cases on flat metals, a wider cell changed barriers by a mean of 0.01 eV (3% of their mean size) and at most 0.07 eV, and adsorption energies by a mean of 0.04 eV (1% of their mean size) and at most 0.11 eV. In one more the two cells' lowest sites were unlike structures, 1.1 eV apart."], "meanings": "An adsorption energy is from the clean slab and the free atom, and is negative where the atom binds. A barrier for hopping is the highest saddle on the lowest route that was found from the adatom's lowest site to a copy of it, less that site's energy. A structure counts as rearranged, and not as a site, if an atom of the slab has left its place, or if the adatom lies over 2 Å below where it would touch the slab from above (by covalent radii).", "energies_eV": {"adsorption energy": {"RPBE": -3.657, "r²SCAN+rVV10": -4.459}}, "sites_and_saddles_in_RPBE": {"lowest site": {"place": "a fourfold hollow", "nearest_neighbours_A": "4 Ni at 2.73", "height_over_the_clean_slab's_outermost_atom_A": 2.07, "most_displaced_atom_of_the_slab": "Ni, by 0.02 Å", "adatom's_Bader_charge_e": 0.37, "adatom's_Hirshfeld_moment_muB_along_the_top_layer's": -0.15, "change_in_the_work_function_eV": -0.35, "atoms_around_the_adatom_A": "Pb 0.00 0.00 0.00; Ni 1.27 1.27 -2.07; Ni 1.27 -1.27 -2.07; Ni -1.27 1.27 -2.07; Ni -1.27 -1.27 -2.06; Ni 0.00 0.00 -3.80"}, "saddle of the hop, whose barrier isn't given": {"energy_over_the_lowest_site_eV": 0.318, "place": "a bridge", "nearest_neighbours_A": "2 Ni at 2.59", "height_over_the_clean_slab's_outermost_atom_A": 2.2, "most_displaced_atom_of_the_slab": "Ni, by 0.05 Å", "adatom's_Bader_charge_e": 0.42, "adatom's_Hirshfeld_moment_muB_along_the_top_layer's": -0.15, "change_in_the_work_function_eV": -0.46, "adatom's_rough_share_of_the_motion_along_the_path": 0.97, "atoms_around_the_adatom_A": "Pb 0.00 0.00 0.00; Ni 0.00 1.28 -2.25; Ni 0.00 -1.28 -2.25; Ni 2.49 1.25 -2.18; Ni -2.49 1.25 -2.18; Ni 2.49 -1.25 -2.18; Ni -2.49 -1.25 -2.18; Ni 1.27 0.00 -3.94; Ni -1.27 0.00 -3.94"}}, "clean_surface": {"work_function_eV": {"RPBE": 4.72, "r²SCAN+rVV10": 5.06}, "top_layer's_d_band_centre_from_the_Fermi_level_eV": {"RPBE": {"Ni": -1.35}}, "largest_Hirshfeld_moment_of_an_atom_muB": {"RPBE": 0.75, "r²SCAN+rVV10": 0.79}}, "free_atom": {"moment_muB": {"RPBE": 2.0, "r²SCAN+rVV10": 2.0}}, "run_times": ["r²SCAN+rVV10 relaxation of a bulk metal in the DFT code (1 atoms): 9 s on 8 vCPUs (AMD EPYC).", "r²SCAN+rVV10 relaxation of a clean slab (80 atoms): 512 s on 16 vCPUs (AMD EPYC).", "RPBE relaxation of a bulk metal in the DFT code (1 atoms): 8 s on 8 vCPUs (AMD EPYC).", "RPBE relaxation of a clean slab, 2 runs (80 atoms): 27 to 224 s each on 16 vCPUs (AMD EPYC).", "search for sites and paths on the learned potential PET-OMat-S v1.0.0 (81 atoms): 78 s on 8 vCPUs (Intel Xeon).", "RPBE single points that steer the search in the DFT code, 4 runs (81 atoms): 11 to 14 s each on one H100.", "search for sites and paths on the learned potential PET-OMat-S v1.0.0, corrected to the DFT points so far, 7 runs (81 atoms): 158 to 314 s each on 8 vCPUs (AMD EPYC).", "RPBE points that settle a minimum, and its search for lower states, in the DFT code, 3 runs (81 atoms): 70 to 96 s each on one H100.", "RPBE points that settle a saddle, and its search for lower states, in the DFT code, 6 runs (81 atoms): 52 to 178 s each on one H100.", "RPBE single point of a clean slab, with the search for lower states, in the DFT code (80 atoms): 217 s on 16 vCPUs (AMD EPYC).", "RPBE states of a free atom in the DFT code (1 atoms): 34 s on 8 vCPUs (AMD EPYC).", "RPBE single points for the adatom's vibrations in the DFT code, 2 runs (81 atoms): 26 to 29 s each on one H100.", "r²SCAN+rVV10 single point of a clean slab, with the search for lower states, in the DFT code (80 atoms): 424 s on 16 vCPUs (AMD EPYC).", "r²SCAN+rVV10 states of a free atom in the DFT code (1 atoms): 174 s on 8 vCPUs (AMD EPYC).", "r²SCAN+rVV10 points that settle a minimum, and its search for lower states, in the DFT code (81 atoms): 141 s on one H100.", "r²SCAN+rVV10 points that settle a saddle, and its search for lower states, in the DFT code (81 atoms): 67 s on one H100."]}